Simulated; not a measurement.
{"material": "amorphous Ge₃₁Sb₃₀Se₃₄S₅", "nominal_atomic_percent": {"Ge": 31.0, "S": 5.0, "Sb": 30.0, "Se": 34.0}, "how_its_cells_were_made": "A learned potential (a NEP) cooled 6 melts of about 100 atoms (starting temperature 1200 K) at 0.7 K/ps, under 0.3 GPa, and another, PET-MAD, annealed them. VASP, in r²SCAN+rVV10 without spin, then relaxed each glass's atoms and volume at 0 K. The melts were cooled under a load, which was chosen to bring six trial glasses near their measured densities. So fast a quench leaves more disorder than a real glass has, and the composition may really crystallise or unmix.", "cell": "Number 3 of 6. One cell's values scatter about the glass's.", "atoms_in_the_cell": {"Ge": 31, "S": 5, "Sb": 30, "Se": 34}, "structure": {"method": "A learned potential's quench, last relaxed in r²SCAN+rVV10 by our DFT code.", "cubic_cell_side_angstrom": 14.217, "positions_angstrom": {"Ge": [[11.19, 9.46, 7.26], [2.18, 8.29, 9.6], [2.95, 7.55, 6.13], [12.02, 6.63, 4.8], [7.83, 6.03, 1.08], [12.47, 7.08, 2.28], [12.48, 0.73, 9.94], [10.7, 9.77, 11.02], [3.67, 2.08, 9.45], [6.87, 10.19, 9.83], [4.3, 0.8, 7.37], [9.26, 11.99, 2.05], [9.92, 3.73, 1.81], [4.72, 6.25, 0.14], [3.12, 14.08, 12.64], [0.63, 12.15, 4.1], [13.97, 9.06, 9.37], [5.81, 3.53, 2.62], [6.9, 1.29, 2.22], [2.85, 11.93, 11.41], [8.97, 13.73, 3.75], [6.49, 3.79, 8.45], [0.93, 9.56, 4.13], [4.82, 4.58, 11.49], [11.14, 3.71, 11.66], [13.8, 11.45, 10.19], [10.51, 11.12, 8.95], [0.57, 3.19, 5.67], [8.22, 6.89, 8.75], [8.02, 5.91, 11.04], [13.05, 13.9, 4.68]], "S": [[10.18, 3.89, 9.51], [7.71, 10.44, 2.6], [7.7, 5.23, 7.3], [1.58, 6.77, 4.52], [2.0, 6.67, 7.93]], "Sb": [[10.41, 14.17, 11.52], [1.04, 1.79, 9.94], [10.59, 13.82, 5.84], [1.24, 5.05, 1.45], [12.89, 5.39, 0.2], [4.0, 13.72, 0.94], [3.45, 5.24, 3.84], [4.58, 9.81, 11.43], [11.47, 10.4, 13.49], [9.9, 2.4, 6.02], [13.38, 12.42, 12.65], [11.82, 2.75, 8.08], [4.21, 11.16, 4.83], [10.76, 6.93, 7.9], [9.52, 7.72, 4.26], [2.72, 3.41, 13.76], [14.13, 7.52, 12.9], [9.05, 11.99, 13.64], [7.55, 9.61, 0.23], [0.91, 1.35, 12.78], [1.86, 6.17, 11.33], [14.14, 4.42, 10.18], [6.32, 13.44, 10.8], [12.64, 14.17, 1.99], [13.7, 5.01, 7.4], [12.01, 7.5, 10.42], [1.96, 7.78, 0.67], [8.52, 0.37, 9.4], [11.35, 4.04, 4.11], [8.15, 12.01, 8.14]], "Se": [[12.37, 12.76, 8.63], [0.75, 13.14, 1.83], [11.68, 11.74, 2.39], [10.18, 10.1, 5.23], [14.07, 8.97, 1.85], [4.23, 4.45, 8.92], [5.25, 10.74, 13.78], [10.33, 8.11, 1.81], [4.84, 1.32, 11.58], [2.92, 9.83, 6.71], [13.57, 9.51, 7.05], [8.12, 4.69, 3.28], [2.6, 13.16, 5.11], [6.43, 8.38, 8.25], [5.96, 6.83, 12.02], [7.19, 3.59, 10.78], [6.48, 14.21, 0.27], [5.87, 7.4, 1.89], [9.7, 2.01, 12.84], [4.99, 6.56, 5.51], [2.92, 3.12, 5.36], [4.92, 12.99, 8.66], [3.34, 1.95, 1.68], [3.02, 10.03, 2.86], [1.64, 12.37, 9.41], [6.67, 14.13, 4.22], [8.4, 9.06, 11.36], [13.72, 3.21, 3.5], [1.35, 10.96, 13.04], [6.49, 1.93, 7.03], [14.12, 1.03, 6.49], [9.36, 1.24, 2.0], [9.86, 5.79, 12.49], [6.18, 4.13, 0.25]]}}, "density": {"method": "The volume that VASP's r²SCAN+rVV10 gave after the learned potential's quench.", "known_error": "It was about 4% under the measured density in 32 chalcogenide glasses and films.", "g_per_cm3": 5.06}, "thermal_conductivity": {"method": "Calculated by the harmonic theory of Allen and Feldman, in r²SCAN+rVV10 without spin, by our plane-wave PAW DFT code. That relaxed the cell's atoms again at its volume, to 0.003 eV/Å, and found its force constants by perturbation theory, at 300 eV and Γ. They were interpolated to 4×4×4 wavevectors, with the long-ranged forces of the Born charges. A mode's diffusivity sums its couplings to the others by the heat flux, and we gave that sum's delta function a Gaussian's standard deviation of 0.41 meV, which is four spacings of the lower half of the modes. The modes have Bose–Einstein statistics, and the structure is frozen at every temperature. Anharmonicity, the long free paths of sound waves, any electrons' heat and a film's interfaces are left out.", "known_error": "It usually reads low, and it failed its check on changes. For about 35 chalcogenide glasses and films at room temperature, it gave a median of about 0.75 of the measured value, and 0.6 to 1.15 for eight in ten. Most bulk selenides read about 0.7, as did Ge₂Sb₂Te₅, the best-measured film, while one laboratory's films and two Te-rich glasses mostly read high. It followed the changes among bulk Ge–Ga–Se glasses, but among like tellurides it did worse than assuming none. Other temperatures are unchecked, and many such glasses soften or crystallise below 600 K.", "at_300_k_w_per_m_k": 0.145, "along_x_y_and_z_at_300_k_w_per_m_k": [0.146, 0.161, 0.127], "by_temperature_w_per_m_k": {"100 K": 0.133, "150 K": 0.14, "200 K": 0.142, "250 K": 0.144, "300 K": 0.145, "400 K": 0.145, "500 K": 0.146, "600 K": 0.146}}, "dielectric_response": {"method": "Perturbation theory in r²SCAN+rVV10 by our DFT code, on one shifted k-point, with the ions' part from the harmonic modes at Γ. One soft mode can dominate that part in a cell.", "known_error": "These weren't checked against measurements, and defect levels in a quenched cell's gap can inflate them. In 99 chalcogenide cells the electronic constant was a median 6% above that of a method in VASP, and the static one 9%. In this cell, the program warned that the k-points may be too few for this response.", "electronic_dielectric_constant": 14.1, "static_dielectric_constant": 21.5, "mean_born_charges_e": {"Ge": 1.75, "S": -2.38, "Sb": 0.94, "Se": -2.07}}, "run_times": ["r²SCAN+rVV10 relaxation, perturbation theory with a field and Allen–Feldman sums in our DFT code (100 atoms): 1,015 s on 16 vCPUs (AMD EPYC)."]}